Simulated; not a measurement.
{"formula": "Sc5Ge3", "space_group": "P6_3/mcm", "property": "relaxed structure and ground state", "method": {"name": "BEEF-vdW", "program": "VASP 6.6.1", "in_general": "The crystal is relaxed with density functional theory in VASP, a plane-wave PAW code, using BEEF-vdW, a nonlocal van der Waals functional that was trained on molecules, solids and surfaces, with spin. DFT starts from a learned potential's guess (PET-MAD or PET-OMat) where that lies near the starting structure, and from the starting structure too where the guess goes far. A few collinear magnetic orders are tried wherever a moment survives, and the relaxation keeps the starting symmetry unless such an order lowers it. All this is at 0 K, for perfectly ordered crystals, without zero-point energy, spin–orbit coupling or a Hubbard U. VASP gives the energies, forces and stresses, and our own optimiser moves the atoms and the cell, with the stress corrected for the finite cutoff."}, "structure": {"cell": {"a": 7.968, "c": 5.895}, "sites": [["Sc", "4d", "1/3", "2/3", 0], ["Sc", "6g", 0.2401, 0, 0.25], ["Ge", "6g", 0.6061, 0, 0.25]], "relaxed_in": "BEEF-vdW", "starting_structure": "a calculated one from the Materials Project", "before_relaxation": {"space_group": "P6_3/mcm", "cell": {"a": 7.943, "c": 5.912}, "sites": [["Sc", "4d", "1/3", "2/3", 0], ["Sc", "6g", 0.2408, 0, 0.25], ["Ge", "6g", 0.6067, 0, 0.25]]}}, "values": {"volume_Å3_per_atom": 20.26, "density_g_per_cm3": 4.54, "formation_energy_eV_per_atom": -0.812, "band_gap_eV": 0.0, "magnetic_order": "none"}, "notes_on_the_results": {"notes": ["Relaxed Sc₅Ge₃: space group P6_3/mcm, 16 atoms in the primitive cell, 20.26 Å³ per atom, 4.54 g/cm³", "Neighbours: Sc1 has 6 Ge at 2.86 Å and 8 Sc (2 at 2.95 and 6 at 3.43 Å). Sc2 has 5 Ge (2 at 2.74, 1 at 2.92 and 2 at 3.19 Å) and 10 Sc (2 at 3.31, 4 at 3.43 and 4 at 3.51 Å). Ge has 9 Sc at 2.74 to 3.19 Å. The shortest Ge–Ge distance is 3.40 Å.", "Formation energy: −0.812 eV per atom, from hcp Sc (space group P6_3/mmc, ferromagnetic in BEEF-vdW, unlike the real metal) and Ge (space group Fd-3m).", "Magnetism: no moments. No lower state came from starting with parallel spins.", "Band gap (BEEF-vdW): none, so it is a metal. The density of states at the Fermi level, averaged over about 0.1 eV, is 0.59 per eV per atom."]}, "run_times": {"this_calculation": ["VASP, BEEF-vdW single point, 4 runs (16 atoms): from 1.8 min (96 k-points, light settings) to 3.0 min (175 k-points) on 32 vCPUs (AMD EPYC), summing to 9.5 min.", "The learned potential PET-OMat, finite-difference Hessian to precondition DFT's relaxation (16 atoms): 10 s on 4 vCPUs (Intel Xeon).", "VASP, BEEF-vdW relaxation (16 atoms, 80 k-points, 3 steps): 4.8 min on 32 vCPUs (AMD EPYC).", "VASP, BEEF-vdW single point with band energies (16 atoms, 175 k-points, bands at 64 k-points): 6.4 min on 32 vCPUs (AMD EPYC).", "Together these used 11 vCPU-hours."]}}